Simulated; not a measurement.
{"step": "CH2CHCHCO* → CH2CHCH* + CO*", "face": "Ir(211)", "about": "Part of a network of reactions for the thermal atomic layer deposition of Ir on itself. The slab was cut from the crystal at rev-vdW-DF2's lattice (a = 3.859 Å), and is 8.5 Å thick, with its lowest 50% of atoms held. It has (111) terraces three atoms wide, between (100) steps. In rev-vdW-DF2's tests of this slab with Cl, CO and an adatom, a finer k-mesh than the energies' moved an energy of adsorption by up to 0.008 eV (0.4%), a wider cell (where the site was the same) by 0.009 eV (0.5%), and more held layers by 0.02 eV (1.2%), where the percentages are of those energies' mean size.", "method": "Plane-wave PAW DFT in our DFT code. rev-vdW-DF2 made the structures and vibrations, from starts that learned potentials proposed, and r²SCAN+rVV10, optB88-vdW and RPBE are single points on those structures. optB88-vdW is close kin to rev-vdW-DF2, so their agreement shows little, and RPBE has no dispersion, so it binds large fragments too weakly. A star marks what is adsorbed. Each fragment is alone in its cell on a clean face, where a film that grows is crowded and rough. Energies are electronic, with no zero-point energy unless they say so. The slab is Ir72, with its lowest 36 atoms held, in a cell of 1.09 nm² by 25 Å, with a dipole correction. Its k-mesh is 2×2 shifted for structures and 3×3 shifted for energies, which are extrapolated from a Gaussian smearing of 0.2 eV. Each energy had a search for lower electronic states. rev-vdW-DF2's also tested for a magnet, and the other methods have spin only where it found one. Wavenumbers are with the slab held still, so by the reduced mass the stretch of a bond to one of its atoms is too low, by up to about half where that atom is much the lighter. Reactants and products are each at their lowest found, and apart, from runs that aren't among those timed here. Free molecules and solids were relaxed in rev-vdW-DF2 too, in cells and meshes of their own, and each method has one cutoff for them and the slab. Atoms count as bonded within 1.22 times the sum of their covalent radii plus 0.1 Å, and hollows of different stacking aren't told apart.", "search": "The learned potential PET-MAD began 18 scans and 40 guesses with the bonds half made, and refined the lowest, which it also tried at 24 other places. Another learned potential climbed from 32 copies of the lowest tops. DFT tried 4 of the lowest paths, and a lower one may exist. Moves between sites and conformers are taken to be faster than the step. One calculator jumped between all these structures, which is the likely cause of any warning on its trajectory's energy.", "known_errors": ["Against 15 barriers of small molecules on Ru, Rh, Ir and NiAl, derived from measurements (three are those of functionals that match molecular beams, one of them RPBE), the mean absolute error was 0.41 eV (46% of the mean size) in rev-vdW-DF2, 0.50 (55%) in r²SCAN+rVV10, 0.35 (39%) in optB88-vdW and 0.16 (18%) in RPBE. On average rev-vdW-DF2 put the 7 from the gas 0.56 eV (77%) too low, the 5 splittings on the surface 0.29 eV (31%) too low and the 3 recombinations 0.28 eV (22%) too high. In rev-vdW-DF2, 29 differences between them of over 0.2 eV (0.87 on average) were 58% off, and 86% had the right sign. So rev-vdW-DF2 missed our pass mark (0.2 eV and 25%, with differences under 50% off and 85% right in sign). RPBE met it. Trends between faces are barely tested. No measured case had a halogen, a precursor or a large ligand, or was on Mo or a silicide.", "A random 162 steps were searched again on PET-MAD alone, about three times as hard and from another seed. In rev-vdW-DF2 its top was over 0.1 eV lower (about 14% of a typical barrier) in 24, and that much higher in 11. Only 10 of the lower ones were converged saddles that lead to the products, and those were at most 0.5 eV lower.", "As a test of the program alone, VASP made r²SCAN+rVV10 single points on the same structures for 1099 steps of smaller fragments without spin. Its barriers differed from our DFT code's by a mean 0.004 eV (0.6% of their mean size), and by at most 0.03."], "outcome": "The top is a saddle that was converged on DFT's forces, with a negative curvature along its mode. DFT relaxations from its two sides gave the structures before and after it. Those could stop at 0.05 eV/Å, so either may be a shelf and no true minimum. The saddle's mode hardly changes the reacting C–C distance, so it's mainly another motion, such as a turn, a slide or an approach to the slab.", "top_above_the_reactants_eV": {"rev-vdW-DF2": 0.25, "r²SCAN+rVV10": 0.21, "optB88-vdW": 0.28, "RPBE": 0.36, "range": "0.15 eV, 55% of their mean size (0.07 eV without RPBE)"}, "top_above_the_free_molecule_eV": {"rev-vdW-DF2": -3.29, "r²SCAN+rVV10": -3.72, "optB88-vdW": -3.15, "RPBE": -2.07, "range": "1.65 eV, 54% of their mean size (0.57 eV without RPBE)", "signs": "agree"}, "reaction_energy_eV": {"rev-vdW-DF2": -1.11, "r²SCAN+rVV10": -1.29, "optB88-vdW": -1.12, "RPBE": -1.14, "range": "0.18 eV, 15% of their mean size (0.18 eV without RPBE)", "signs": "agree"}, "rates": {"about": "By transition-state theory, at kT/h over the highest in free energy of the top and the two sides, with no tunnelling, diffusion or count of equivalent paths. Where two fragments meet, a constant is per site, and is to be multiplied by both coverages. The adsorbate's atoms vibrate harmonically on a rigid slab, with imaginary modes and those under 50 cm⁻¹ raised to that, which understates the entropy of what is loosely bound.", "°C": [200, 300, 400], "forward": {"rev-vdW-DF2_zero_point_change_to_the_top_eV": -0.01, "rev-vdW-DF2_prefactor_over_the_top_at_300_°C_per_s": "1.3e+12", "log10_rate_constant_per_s": {"rev-vdW-DF2": [9.5, 10.0, 10.3], "r²SCAN+rVV10": [9.9, 10.3, 10.6], "optB88-vdW": [9.2, 9.7, 10.1], "RPBE": [8.4, 9.0, 9.5], "range": [1.5, 1.3, 1.1], "range_without_RPBE": [0.7, 0.6, 0.5]}}, "backward": {"rev-vdW-DF2_zero_point_change_to_the_top_eV": 0.01, "rev-vdW-DF2_prefactor_over_the_top_at_300_°C_per_s": "8.9e+11", "log10_rate_constant_per_s": {"rev-vdW-DF2": [-2.7, -0.2, 1.6], "r²SCAN+rVV10": [-4.2, -1.4, 0.6], "optB88-vdW": [-3.1, -0.4, 1.4], "RPBE": [-4.1, -1.3, 0.6], "range": [1.5, 1.2, 1.0], "range_without_RPBE": [1.5, 1.2, 1.0]}}, "from_the_gas": {"about": "Of an ideal gas that is trapped at every collision, and then either leaves or takes this step, on 15 sites a nm².", "collisions_per_site_and_s_at_10_Pa": [9800.0, 8900.0, 8200.0], "log10_chance_per_collision": {"rev-vdW-DF2": [0.0, 0.0, 0.0], "r²SCAN+rVV10": [0.0, 0.0, 0.0], "optB88-vdW": [0.0, 0.0, 0.0], "RPBE": [0.0, 0.0, 0.0], "range": [0.0, 0.0, 0.0], "range_without_RPBE": [0.0, 0.0, 0.0]}}}, "in_rev-vdW-DF2": {"apart": {"CH2CHCHCO*": "C to 1 Ir (×4)", "CH2CHCH*": "C to 2 Ir; C to 1 Ir (×2)", "CO*": "C to 1 Ir"}, "along_the_path": {"before": {"eV_against_the_top_on_the_structures_mesh": -0.07, "parting_C6–C8_Å": 1.49, "bonded": "C to 1 Ir (×4)"}, "top": {"eV_against_the_top_on_the_structures_mesh": 0.0, "parting_C6–C8_Å": 1.53, "bonded": "C to 1 Ir (×3); C to 2 Ir"}, "after": {"eV_against_the_top_on_the_structures_mesh": -1.2, "parting_C6–C8_Å": 2.89, "bonded": "C to 1 Ir (×2); C to 2 Ir (×2)"}}, "at_the_top": {"bonds_to_the_slab_Å": {"C1–Ir(s)": [2.15], "C4–Ir(s)": [2.16], "C6–Ir(s)": [2.22, 2.49], "C8–Ir(s)": [1.94]}, "own_bonds_Å": {"C1–H2": 1.1, "C1–H3": 1.1, "C1–C4": 1.5, "C4–H5": 1.09, "C4–C6": 1.44, "C6–H7": 1.1, "C6–C8": 1.53, "C8–O9": 1.2}, "bader_charge_e": -0.28, "bader_charges_e": {"C1": -0.1, "H2": 0.04, "H3": 0.04, "C4": -0.06, "H5": 0.06, "C6": -0.15, "H7": 0.09, "C8": 0.86, "O9": -1.05}, "work_function_eV": {"clean": 5.53, "with_it": 5.4}, "d_band_centre_of_the_bonded_atoms_when_clean_eV": -2.03, "largest_move_of_a_slab_atom_Å": 0.11, "wavenumbers_cm-1": "32i 69 167 188 216 349 423 441 513 557 622 702 723 794 861 937 1028 1063 1113 1228 1324 1398 1709 2953 3022 3029 3041", "structure_Å": "C1 0.00 0.00 1.51; H2 -0.06 -1.08 1.71; H3 -0.87 0.52 1.94; C4 1.32 0.58 1.91; H5 1.98 -0.04 2.53; C6 1.54 2.00 1.93; H7 2.41 2.42 2.44; C8 0.36 2.98 1.98; O9 -0.10 3.53 2.94; Ir(s) -0.11 0.28 -0.62; Ir(s) 2.35 1.07 0.08; Ir(s) 0.18 2.91 0.05"}}, "notes": ["No barrier was sought between the gas and its adsorbed state."], "run_times": ["a search for a fragment's poses with the learned potential PET-MAD (81 atoms): 593 s on 16 vCPUs (AMD EPYC).", "a search for a step's saddles with the learned potential PET-MAD (81 atoms): 1,304 s on 16 vCPUs (Intel Xeon).", "rev-vdW-DF2 search for a saddle and its ends in our DFT code, with the learned potential PET-MAD choosing the steps, 2 runs (81 atoms): 506 to 1,075 s each on 16 vCPUs (AMD EPYC, Intel Xeon).", "rev-vdW-DF2 relaxation of a slab in our DFT code (72 atoms): 37 s on 16 vCPUs (AMD EPYC).", "rev-vdW-DF2 single point on a slab in our DFT code, with a search for lower electronic states, 3 runs (72 to 81 atoms): 23 to 420 s each on 16 vCPUs (AMD EPYC).", "r²SCAN+rVV10 single point on a slab in our DFT code, with a search for lower electronic states, 2 runs (72 to 81 atoms): 120 to 264 s each on 16 vCPUs (AMD EPYC).", "optB88-vdW single point on a slab in our DFT code, with a search for lower electronic states, 2 runs (72 to 81 atoms): 48 to 59 s each on 16 vCPUs (AMD EPYC).", "RPBE single point on a slab in our DFT code, with a search for lower electronic states, 2 runs (72 to 81 atoms): 37 to 206 s each on 16 vCPUs (AMD EPYC, Intel Xeon).", "searches for saddles and their ends with a learned potential, and not DFT (81 atoms): 27 s on one shared H100.", "rev-vdW-DF2 force constants of an adsorbate by finite differences in our DFT code, 2 runs (81 atoms): 543 to 569 s each on 16 vCPUs (AMD EPYC)."]}